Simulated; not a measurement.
{"formula": "Bi2MgMnS4Cl2", "space_group": "C2/m", "property": "electric field gradients and quadrupole couplings", "method": {"name": "r²SCAN", "program": "dft", "known_error": "In our tests on 74 crystals, none a known magnet or with a U, 83 quadrupole couplings lay typically 10% from the measured ones, but small ones can be far off, and in four salts with nearly degenerate d orbitals Fe's Mössbauer splittings were mostly 1.6 to 3 times too large."}, "notes": ["The gradients are for atoms at rest. Vzz is the tensor's principal value of largest size. A coupling is the size of eQVzz/h, for the isotope's tabulated quadrupole moment Q (Stone, IAEA, INDC(NDS)-0833, 2021, and for Bi arXiv:2503.19488). A site's number counts its element's sites in the structure's order. The gradients are calculated with harder PAW data than usual, which can change the gradients at elements other than Bi by about a tenth.", "Spin–orbit coupling is left out, which can move the gradients at and beside Bi. In our tests it moved some heavy elements' by next to nothing, and Bi's in Bi₂Se₃ by over half.", "The gradients are those of the magnetic state, whose order, uneven filling of the orbitals or slight distortion can give a site a gradient or an asymmetry that the structure's symmetry forbids. Where it makes a site's atoms differ, the largest is given. An NQR line leaves out the hyperfine field of that order, which would split it.", "The remaining notes are on the crystal's structure and ground state.", "A non-collinear magnetic order, of which none was calculated, may be lower.", "Without spin–orbit coupling, the gap in r²SCAN of a compound of Pb, Bi or Po can be far wider than the real one, as it is in PbTe and Bi₂Te₃.", "With spin–orbit coupling a gap in r²SCAN is usually too narrow, so it needn't be nearer the real one than the gap without.", "r²SCAN can choose the wrong magnetic order, or give one to a crystal that really has none."], "caution": "Some of these results are doubtful; see the notes after them.", "structure": {"cell": {"a": 12.51, "b": 3.866, "c": 9.458, "beta": 89.98}, "sites": [["Bi", "4i", 0.2819, 0, 0.7017], ["Mg", "2a", 0, 0, 0], ["Mn", "2c", 0, 0, 0.5], ["S", "4i", 0.0732, 0, 0.2537], ["S", "4i", 0.363, 0, 0.4479], ["Cl", "4i", 0.3728, 0, 0.061]], "relaxed_in": "r²SCAN", "starting_structure": "a calculated one from the Open Quantum Materials Database"}, "values": {"sites": {"Bi": {"Vzz_1e21_V_per_m2": -28.2, "asymmetry": 0.25, "Vzz_axis": "at 26° to its shortest bond (to S)", "isotope": "209Bi", "quadrupole_coupling_size_MHz": 288, "highest_NQR_line_MHz": 47.8}, "Mg": {"Vzz_1e21_V_per_m2": 0.69, "asymmetry": 0.98, "isotope": "25Mg", "quadrupole_coupling_size_MHz": 3.31, "highest_NQR_line_MHz": 0.878}, "Mn": {"Vzz_1e21_V_per_m2": -3.01, "asymmetry": 0.31, "isotope": "55Mn", "quadrupole_coupling_size_MHz": 24.0, "highest_NQR_line_MHz": 7.07}, "S1": {"Vzz_1e21_V_per_m2": -6.74, "asymmetry": 0.02, "isotope": "33S", "quadrupole_coupling_size_MHz": 11.3, "highest_NQR_line_MHz": 5.65}, "S2": {"Vzz_1e21_V_per_m2": 6.8, "asymmetry": 0.18, "isotope": "33S", "quadrupole_coupling_size_MHz": 11.4, "highest_NQR_line_MHz": 5.73}, "Cl": {"Vzz_1e21_V_per_m2": -4.87, "asymmetry": 0.66, "isotope": "35Cl", "quadrupole_coupling_size_MHz": 9.63, "highest_NQR_line_MHz": 5.15}}}, "ground_state": {"method": "r²SCAN", "program": "dft", "energy_above_hull_meV_per_atom": 4, "magnetic_order": "antiferromagnetic"}, "notes_on_the_results": {"notes": ["By Löwdin's projections, Bi's p orbital along the axis of Vzz holds 0.77 electrons, and the two across it 0.70 each on average. These counts move charge from anions to cations, so they compare only between sites with like neighbours, and to about 0.03 electron. In our tests an imbalance of under 0.2 electron followed the gradient poorly.", "Where the asymmetry is near 1, Vzz's sign and axis say little."]}, "run_times": {"this_property": ["r²SCAN single point with electric field gradients (20 atoms, 96 k-points, spin-polarised, 800 eV cutoff): 1.9 min on 16 vCPUs (Intel Xeon).", "r²SCAN single point (20 atoms, 96 k-points, spin-polarised): 72 s on 16 vCPUs (Intel Xeon).", "Together these used 49 vCPU-minutes."]}}